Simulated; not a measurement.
{"step": "C2H5* → CH3* + CH2*", "face": "tetragonal MoSi₂(112)", "about": "Part of a network of reactions for the thermal atomic layer deposition of MoSi2 on itself. The slab was cut from the crystal at rev-vdW-DF2's lattice (a = 3.215, c = 7.867 Å), and is 8.3 Å thick, with its lowest 57% of atoms held and Si outermost. In rev-vdW-DF2 it had the lowest surface energy of 19 endings of 9 low-index faces that aren't polar, each in its smallest cell, at chemical potentials midway between those of the film's equilibria with its two neighbouring solids. In rev-vdW-DF2's tests of this slab with Cl, CO and an adatom, a finer k-mesh than the energies' moved an energy of adsorption by up to 0.02 eV (1.8%), a wider cell (where the site was the same) by 0.03 eV (2.3%), and more held layers by 0.09 eV (7.4%), where the percentages are of those energies' mean size. Its outer atoms shift off their symmetric places, in patterns that lie within 0.02 eV a cell of one another. The film is taken to be this form of the crystal, though it may grow in another, or be amorphous.", "method": "Plane-wave PAW DFT in our DFT code. rev-vdW-DF2 made the structures and vibrations, from starts that learned potentials proposed, and r²SCAN+rVV10, optB88-vdW and RPBE are single points on those structures. optB88-vdW is close kin to rev-vdW-DF2, so their agreement shows little, and RPBE has no dispersion, so it binds large fragments too weakly. A star marks what is adsorbed. Each fragment is alone in its cell on a clean face, where a film that grows is crowded and rough. Energies are electronic, with no zero-point energy unless they say so. The slab is Mo24Si60, with its lowest 48 atoms held, in a cell of 1.24 nm² by 25 Å, with a dipole correction. Its k-mesh is 2×2 shifted for structures and 3×3 for energies, which are extrapolated from a Gaussian smearing of 0.2 eV. Each energy had a search for lower electronic states. rev-vdW-DF2's also tested for a magnet, and the other methods have spin only where it found one. Wavenumbers are with the slab held still, so by the reduced mass the stretch of a bond to one of its atoms is too low, by up to about half where that atom is much the lighter. Reactants and products are each at their lowest found, and apart, from runs that aren't among those timed here. Atoms count as bonded within 1.22 times the sum of their covalent radii plus 0.1 Å, and hollows of different stacking aren't told apart.", "search": "The learned potential PET-MAD began 18 scans and 40 guesses with the bonds half made, and refined the lowest, which it also tried at 24 other places. Another learned potential climbed from 32 copies of the lowest tops. DFT tried 3 of the lowest paths, and a lower one may exist. Moves between sites and conformers are taken to be faster than the step. One calculator jumped between all these structures, which is the likely cause of any warning on its trajectory's energy.", "known_errors": ["Against 15 barriers of small molecules on Ru, Rh, Ir and NiAl, derived from measurements (three are those of functionals that match molecular beams, one of them RPBE), the mean absolute error was 0.41 eV (46% of the mean size) in rev-vdW-DF2, 0.50 (55%) in r²SCAN+rVV10, 0.35 (39%) in optB88-vdW and 0.16 (18%) in RPBE. On average rev-vdW-DF2 put the 7 from the gas 0.56 eV (77%) too low, the 5 splittings on the surface 0.29 eV (31%) too low and the 3 recombinations 0.28 eV (22%) too high. In rev-vdW-DF2, 29 differences between them of over 0.2 eV (0.87 on average) were 58% off, and 86% had the right sign. So rev-vdW-DF2 missed our pass mark (0.2 eV and 25%, with differences under 50% off and 85% right in sign). RPBE met it. Trends between faces are barely tested. No measured case had a halogen, a precursor or a large ligand, or was on Mo or a silicide.", "A random 162 steps were searched again on PET-MAD alone, about three times as hard and from another seed. In rev-vdW-DF2 its top was over 0.1 eV lower (about 14% of a typical barrier) in 24, and that much higher in 11. Only 10 of the lower ones were converged saddles that lead to the products, and those were at most 0.5 eV lower.", "As a test of the program alone, VASP made r²SCAN+rVV10 single points on the same structures for 1099 steps of smaller fragments without spin. Its barriers differed from our DFT code's by a mean 0.004 eV (0.6% of their mean size), and by at most 0.03."], "outcome": "The top is a saddle that was converged on DFT's forces, with a negative curvature along its mode. DFT relaxations from its two sides gave the structures before and after it. Those could stop at 0.05 eV/Å, so either may be a shelf and no true minimum.", "top_above_the_reactants_eV": {"rev-vdW-DF2": 2.5, "r²SCAN+rVV10": 2.6, "optB88-vdW": 2.56, "RPBE": 2.71, "range": "0.21 eV, 8% of their mean size (0.10 eV without RPBE)"}, "reaction_energy_eV": {"rev-vdW-DF2": -0.01, "r²SCAN+rVV10": -0.11, "optB88-vdW": 0.0, "RPBE": 0.09, "range": "0.20 eV, of values near zero (0.11 eV without RPBE)", "signs": "differ, but only by RPBE's"}, "rates": {"about": "By transition-state theory, at kT/h over the highest in free energy of the top and the two sides, with no tunnelling, diffusion or count of equivalent paths. Where two fragments meet, a constant is per site, and is to be multiplied by both coverages. The adsorbate's atoms vibrate harmonically on a rigid slab, with imaginary modes and those under 50 cm⁻¹ raised to that, which understates the entropy of what is loosely bound.", "°C": [200, 300, 400], "forward": {"rev-vdW-DF2_zero_point_change_to_the_top_eV": -0.1, "rev-vdW-DF2_prefactor_over_the_top_at_300_°C_per_s": "3.5e+12", "log10_rate_constant_per_s": {"rev-vdW-DF2": [-13.2, -8.6, -5.4], "r²SCAN+rVV10": [-14.2, -9.5, -6.2], "optB88-vdW": [-13.8, -9.1, -5.9], "RPBE": [-15.4, -10.5, -7.0], "range": [2.2, 1.9, 1.6], "range_without_RPBE": [1.0, 0.9, 0.8]}}, "backward": {"rev-vdW-DF2_zero_point_change_to_the_top_eV": -0.01, "rev-vdW-DF2_prefactor_over_the_top_at_300_°C_per_s": "7.1e+12", "log10_rate_constant_per_s": {"rev-vdW-DF2": [-13.8, -9.1, -5.8], "r²SCAN+rVV10": [-15.9, -10.9, -7.3], "optB88-vdW": [-14.4, -9.6, -6.2], "RPBE": [-15.0, -10.1, -6.7], "range": [2.1, 1.8, 1.5], "range_without_RPBE": [2.1, 1.8, 1.5]}}}, "in_rev-vdW-DF2": {"apart": {"C2H5*": "C to 1 Si", "CH2*": "C to 2 Si", "CH3*": "C to 1 Si"}, "along_the_path": {"before": {"eV_against_the_top_on_the_structures_mesh": -2.51, "parting_C1–C4_Å": 1.53, "bonded": "C to 1 Si"}, "top": {"eV_against_the_top_on_the_structures_mesh": 0.0, "parting_C1–C4_Å": 2.12, "bonded": "C to 1 Mo and 1 Si; C to 1 Si"}, "after": {"eV_against_the_top_on_the_structures_mesh": -1.83, "parting_C1–C4_Å": 3.08, "bonded": "C to 1 Mo and 1 Si; C to 1 Si"}}, "at_the_top": {"bonds_to_the_slab_Å": {"C1–Si(s)": [2.0], "C1–Mo(s)": [2.29], "C4–Si(s)": [2.12]}, "own_bonds_Å": {"C1–H2": 1.09, "C1–H3": 1.09, "C4–H5": 1.1, "C4–H6": 1.09, "C4–H7": 1.09}, "bader_charge_e": -0.74, "bader_charges_e": {"C1": -0.63, "H2": 0.06, "H3": 0.06, "C4": -0.39, "H5": 0.06, "H6": 0.05, "H7": 0.05}, "work_function_eV": {"clean": 4.58, "with_it": 4.06}, "d_band_centre_of_the_bonded_atoms_when_clean_eV": -0.28, "largest_move_of_a_slab_atom_Å": 0.63, "wavenumbers_cm-1": "465i 103 127 192 221 352 481 648 730 797 952 1011 1177 1320 1370 1408 2914 2986 3034 3078 3088", "structure_Å": "C1 0.00 0.00 1.08; H2 0.59 -0.85 1.44; H3 0.01 0.85 1.76; C4 -1.73 -0.59 2.14; H5 -2.43 -1.44 2.02; H6 -1.02 -0.85 2.93; H7 -2.26 0.34 2.37; Mo(s) 0.30 0.66 -1.09; Si(s) -1.59 -0.61 0.02"}}, "run_times": ["a search for a fragment's poses with the learned potential PET-MAD (91 atoms): 135 s on 16 vCPUs (AMD EPYC).", "a search for a step's saddles with the learned potential PET-MAD (91 atoms): 1,112 s on 16 vCPUs (AMD EPYC).", "rev-vdW-DF2 search for a saddle and its ends in our DFT code, with the learned potential PET-MAD choosing the steps, 2 runs (91 atoms): 416 to 839 s each on 16 vCPUs (AMD EPYC).", "rev-vdW-DF2 relaxation of a slab in our DFT code (84 atoms): 23 s on 16 vCPUs (AMD EPYC).", "rev-vdW-DF2 single point on a slab in our DFT code, with a search for lower electronic states, 3 runs (84 to 91 atoms): 16 to 235 s each on 16 vCPUs (AMD EPYC).", "r²SCAN+rVV10 single point on a slab in our DFT code, with a search for lower electronic states, 2 runs (84 to 91 atoms): 92 to 143 s each on 16 vCPUs (AMD EPYC).", "optB88-vdW single point on a slab in our DFT code, with a search for lower electronic states, 2 runs (84 to 91 atoms): 29 to 42 s each on 16 vCPUs (AMD EPYC).", "RPBE single point on a slab in our DFT code, with a search for lower electronic states, 2 runs (84 to 91 atoms): 41 to 45 s each on 16 vCPUs (AMD EPYC).", "searches for saddles and their ends with a learned potential, and not DFT (91 atoms): 27 s on one shared H100.", "rev-vdW-DF2 force constants of an adsorbate by finite differences in our DFT code, 2 runs (91 atoms): 251 to 350 s each on 16 vCPUs (AMD EPYC)."]}